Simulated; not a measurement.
{"formula": "Co2TiSi", "space_group": "Fm-3m", "property": "relaxed structure and ground state", "method": {"name": "BEEF-vdW", "program": "VASP 6.6.1", "in_general": "The crystal is relaxed with density functional theory in VASP, a plane-wave PAW code, using BEEF-vdW, a nonlocal van der Waals functional that was trained on molecules, solids and surfaces, with spin. DFT starts from a learned potential's guess (PET-MAD or PET-OMat) where that lies near the starting structure, and from the starting structure too where the guess goes far. A few collinear magnetic orders are tried wherever a moment survives, and the relaxation keeps the starting symmetry unless such an order lowers it. All this is at 0 K, for perfectly ordered crystals, without zero-point energy, spin–orbit coupling or a Hubbard U. VASP gives the energies, forces and stresses, and our own optimiser moves the atoms and the cell, with the stress corrected for the finite cutoff."}, "values": {"volume_Å3_per_atom": 11.95, "density_g_per_cm3": 6.73, "formation_energy_eV_per_atom": -0.648, "band_gap_eV": 0.0, "magnetic_order": "ferromagnetic", "net_spin_moment_μB_per_formula_unit": 2.0, "largest_atomic_spin_moment_μB": 1.06}, "structure": {"cell": {"a": 5.761}, "sites": [["Co", "8c", 0.25, 0.25, 0.25], ["Ti", "4a", 0, 0, 0], ["Si", "4b", 0.5, 0.5, 0.5]], "relaxed_in": "BEEF-vdW", "starting_structure": "a calculated one from the Materials Project", "before_relaxation": {"space_group": "Fm-3m", "cell": {"a": 5.716}, "sites": [["Co", "8c", 0.25, 0.25, 0.25], ["Ti", "4a", 0, 0, 0], ["Si", "4b", 0.5, 0.5, 0.5]]}}, "notes_on_the_results": {"notes": ["Relaxed Co₂TiSi: space group Fm-3m, 4 atoms in the primitive cell, 11.95 Å³ per atom, 6.73 g/cm³", "Neighbours: Co has 4 Ti at 2.49 Å, 4 Si at 2.49 Å and 6 Co at 2.88 Å. Ti has 8 Co at 2.49 Å and 6 Si at 2.88 Å. Si has 8 Co at 2.49 Å and 6 Ti at 2.88 Å.", "Formation energy: −0.648 eV per atom, from ferromagnetic hcp Co (space group P6_3/mmc), hcp Ti (space group P6_3/mmc) and Si (space group Fd-3m).", "Magnetism: ferromagnetic, with a net moment of 2.00 μB per formula unit (μ₀M = 0.487 T). The moments within atomic spheres, whose radii are about 0.4 of each atom's shortest bond and so grow with it, are Co 1.06, Ti −0.04 μB.", "This is the lowest state found from eight collinear starts. On the structure relaxed from parallel spins, rougher runs with fewer k-points give the states these energies in meV per Co, by the share of Co–Co pairs that are opposed: parallel, 0; 1/6 at 2.88 Å, +48; half at 2.88 Å (0.8 μB on Co), +79; 1/3 at 2.88 Å, +89. With each relaxed and with the full k-points, the best other state of short period lies 77 meV per Co higher. An order that turns over less often, as with two layers up and two down, or unevenly, as with one spin in four, lies closer to parallel spins, at +48 meV per Co in the rougher runs, but isn't counted as the best other state. The list leaves out further states, from +100 up.", "Band gap (BEEF-vdW): none, so it is a metal. Its electrons could fill whole bands, but these overlap the next by at least 0.79 eV. The density of states at the Fermi level, averaged over about 0.1 eV, is 0.24 per eV per atom. Its spin polarisation is 100%, in favour of the majority spin. It is a half-metal: the minority spin has a gap of 0.85 eV, with the Fermi level 0.56 eV above the gap's lower edge."]}, "run_times": {"this_calculation": ["VASP, BEEF-vdW single point, 9 runs: from 23 s (4 atoms, 5×5×5 k-mesh, spin-polarised, light settings) to 1.9 min (8 atoms, 490 k-points, spin-polarised) on 16 vCPUs, summing to 10 min.", "VASP, BEEF-vdW single point (16 atoms, 128 k-points, spin-polarised, light settings): 3.6 min on 32 vCPUs (Intel Xeon).", "The learned potential PET-OMat, finite-difference Hessian to precondition DFT's relaxation, 3 runs: from 7 s (8 atoms) to 8 s (4 atoms) on 4 vCPUs (AMD EPYC), summing to 23 s.", "VASP, BEEF-vdW relaxation, 3 runs (spin-polarised): from 90 s (4 atoms, 432 k-points, 3 steps) to 6.1 min (8 atoms, 192 k-points, 5 steps) on 16 vCPUs, summing to 12 min.", "VASP, BEEF-vdW single point with band energies (4 atoms, 13×13×13 k-mesh, bands at 373 k-points, spin-polarised): 2.6 min on 16 vCPUs (Intel Xeon).", "Together these used 8.5 vCPU-hours."]}}